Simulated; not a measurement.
{"formula": "Y5O4F7", "space_group": "Aea2", "property": "relaxed structure and formation energy", "method": {"name": "r²SCAN", "program": "dft", "known_error": "On oxides and halides in our tests, it missed measured formation enthalpies by 0.07 eV per atom and volumes by 1% on average. Its competing phases and elements may have used any of our builds. Put on one zero, their energies agreed within 0.13 meV per atom in nine of ten, but about one magnetic run in fifty ended in another state."}, "notes": ["The hull is built from a list of measured and predicted phases of these elements, in the same method. Most of those were relaxed by a learned potential and then loosely by DFT, which in a few left the potential's cell as it was.", "In our tests the cohesive energies of 22 transition metals missed by 0.4 eV per atom on average, and a compound carries its elements' errors in proportion.", "A label such as Y1 counts that element's sites, in the structure's order.", "The formation energy is relative to hcp Y (ferromagnetic in r²SCAN, unlike the real metal; the moments lower that metal by about 40 meV per Y atom), O₂ molecules and F₂ molecules.", "The relaxed crystal is itself among the listed phases, one from the Materials Project.", "The gap in r²SCAN is typically 20 to 30% too narrow, by our tests."], "structure": {"cell": {"a": 10.83, "b": 27.65, "c": 5.541}, "sites": [["Y", "8b", 0.1032, 0.0497, 0], ["Y", "8b", 0.1036, 0.3525, 0.4427], ["Y", "8b", 0.1045, 0.4506, 0.9937], ["Y", "8b", 0.1081, 0.1483, 0.4708], ["Y", "8b", 0.1122, 0.2486, 0.0206], ["O", "4a", 0, 0, 0.2587], ["O", "4a", 0, 0, 0.7585], ["O", "8b", 0.0127, 0.3972, 0.7192], ["O", "8b", 0.0138, 0.1002, 0.7165], ["O", "8b", 0.0172, 0.2025, 0.741], ["F", "8b", 0.0263, 0.2999, 0.7418], ["F", "8b", 0.192, 0.2436, 0.3946], ["F", "8b", 0.1962, 0.1704, 0.0976], ["F", "8b", 0.2123, 0.3234, 0.0915], ["F", "8b", 0.2292, 0.4113, 0.3172], ["F", "8b", 0.2274, 0.0866, 0.339], ["F", "8b", 0.2476, -0.0011, 0.1542]], "relaxed_in": "r²SCAN", "before_relaxation": {"source": "a calculated one from the Materials Project", "space_group": "Aea2", "cell": {"a": 10.953, "b": 28.017, "c": 5.616}, "sites": [["Y", "8b", 0.1023, 0.0496, 0], ["Y", "8b", 0.1031, 0.3525, 0.4378], ["Y", "8b", 0.1039, 0.4508, 0.9955], ["Y", "8b", 0.1075, 0.1476, 0.4679], ["Y", "8b", 0.1118, 0.2495, 0.0143], ["O", "4a", 0, 0, 0.2602], ["O", "4a", 0, 0, 0.7601], ["O", "8b", 0.0127, 0.3972, 0.7172], ["O", "8b", 0.0144, 0.0999, 0.715], ["O", "8b", 0.0187, 0.2023, 0.7343], ["F", "8b", 0.0244, 0.2999, 0.7355], ["F", "8b", 0.1946, 0.2486, 0.385], ["F", "8b", 0.1995, 0.1725, 0.0995], ["F", "8b", 0.2082, 0.3272, 0.08], ["F", "8b", 0.2253, 0.4137, 0.3284], ["F", "8b", 0.229, 0.0871, 0.3373], ["F", "8b", 0.249, 0, 0.1475]]}}, "values": {"formation_energy_eV_per_atom": -4.274, "energy_above_hull_meV_per_atom": 13, "cohesive_energy_eV_per_atom": 6.66, "band_gap_eV": 5.95, "gap_is_direct": true, "least_direct_gap_eV": 5.95, "density_g_per_cm3": 5.14, "volume_Å3_per_atom": 12.96, "magnetic_order": "none", "dimensions_of_bonding": 3, "is_polar": true, "nearest_neighbours_Å": {"Y–O": 2.16, "Y–F": 2.23}, "neighbours": {"Y1": "4 O (1 at 2.22, 2 at 2.28 and 1 at 2.31 Å) and 4 F (3 at 2.27 to 2.53 and 1 at 2.87 Å)", "Y2": "3 O (1 at 2.20, 1 at 2.21 and 1 at 2.29 Å) and 4 F at 2.23 to 2.41 Å [2 more F at 3.17 to 3.20 Å]", "Y3": "4 O at 2.20 to 2.34 Å and 4 F at 2.27 to 2.78 Å", "Y4": "3 O (1 at 2.16, 1 at 2.29 and 1 at 2.33 Å) and 5 F (4 at 2.26 to 2.40 and 1 at 2.82 Å) [1 more F at 3.20 Å]", "Y5": "6 F at 2.24 to 2.38 Å and 2 O at 2.26 and 2.30 Å", "O1, O2 and O4": "4 Y at 2.16 to 2.31 Å", "O3 and O5": "4 Y at 2.20 to 2.34 Å", "F1": "4 Y (1 at 2.29, 2 at 2.36 and 1 at 2.40 Å)", "F2": "3 Y (1 at 2.24, 1 at 2.25 and 1 at 2.82 Å, the nearest two 130° apart)", "F3, F4, F5 and F6": "3 Y at 2.23 to 2.53 Å", "F7": "4 Y (2 at 2.27, 1 at 2.78 and 1 at 2.87 Å, the nearest two 135° apart)"}, "shortest_distances_of_other_pairs_Å": {"Y–Y": 3.48}, "lowest_mixture_of_other_formulas": [{"formula": "Y3O2F5", "space_group": "Pnma", "share_of_atoms": 0.625, "formation_energy_eV_per_atom": -4.333, "structure_is_by_analogy": true}, {"formula": "YOF", "space_group": "R-3m", "share_of_atoms": 0.375, "formation_energy_eV_per_atom": -4.209, "structure_is_from": "the Materials Project"}], "energy_above_that_mixture_meV_per_atom": 13}, "notes_on_the_results": {"notes": ["DFT reaches this structure both by itself and after a learned potential has taken the relaxation's first steps. No distortion of lower symmetry was looked for, except any that an order of spins or orbitals brings, so the crystal may be unstable against one.", "Through its 2 to 4 O and 4 to 6 F, each Y shares a face with 0 to 1 Y, edges with 6 to 10 Y, and corners with 2 to 6 Y.", "Another structure of this formula, one from the Materials Project in space group C2, lies 2 meV per atom above the crystal, which counts as a tie, and has nearly the same volume.", "No moments survive from a start with parallel spins.", "The band gap is direct, at Γ."]}, "run_times": {"relaxation_and_ground_state": ["The learned potential PET-MAD, first guess at the structure, which DFT may not use (64 atoms): 24 s on 4 vCPUs (AMD EPYC).", "r²SCAN single point, 3 runs (64 atoms): from 24 s (60 k-points) to 44 s (20 k-points, spin-polarised) on 16 vCPUs, summing to 1.9 min.", "r²SCAN relaxation, 2 runs (64 atoms): 24 s (20 k-points, 7 steps) and 53 s (10 k-points, 6 steps) on 16 vCPUs.", "r²SCAN single point with band energies, 2 runs (64 atoms, 20 k-points): 28 s (bands at 8 k-points) and 30 s (bands at 26 k-points) on 16 vCPUs (AMD EPYC).", "Together these used 67 vCPU-minutes."]}}